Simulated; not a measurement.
{"formula": "Ni4GeSi3", "space_group": "Pm", "property": "optical response and colour of a metal", "method": {"name": "r²SCAN", "program": "dft", "known_error": "In our tests on 21 metals, its reflectance near 633 nm missed the measured one by 4 percentage points in the median, but by 19 to 28 in copper, TiN and AuAl₂, and in an earlier test by 38 in VN."}, "notes": ["The spectrum is that of independent particles, without local fields or spin–orbit coupling. The free electrons' damping isn't calculated, but taken as 0.1 eV. The transitions between bands are smeared by 0.1 eV, and their lifetimes, which would smooth peaks and dips, are left out.", "A reflectance is a flat surface's at normal incidence, and the colour is that of its mirror reflection in daylight. They and ε are means over polarisations. The film is free-standing and has that mean ε, and the sunlight is AM1.5G. The sphere is far smaller than the wavelength, and a value for a range is a mean over photon energy.", "The lowest plasmon is taken as the first energy at which ε₁ rises through zero with an ε₂ under 2, or under 5 if that zero is sharp. The strongest peak of energy loss can lie far higher. Over 8 eV ε₁ often grazes zero, so the plasmon can be many eV wide, and another zero could have counted. Its energy hasn't been tested against measurement."], "structure": {"cell": {"a": 5.172, "b": 3.357, "c": 5.644, "beta": 90.07}, "sites": [["Ni", "1a", 0, 0, 0], ["Ni", "1a", 0.4943, 0, 0.8825], ["Ni", "1b", 0.0183, 0.5, 0.3692], ["Ni", "1b", 0.5029, 0.5, 0.4931], ["Ge", "1a", 0.8227, 0, 0.6017], ["Si", "1a", 0.3247, 0, 0.2672], ["Si", "1b", 0.1895, 0.5, 0.7735], ["Si", "1b", 0.6863, 0.5, 0.1059]], "relaxed_in": "r²SCAN", "starting_structure": "a calculated one from the Open Quantum Materials Database"}, "values": {"unscreened_plasma_energy_of_free_electrons_eV": 5.37, "least_unscreened_plasma_energy_over_polarisations_eV": 4.86, "polarisation_of_plasmon_and_onset": "in the direction in which the crystal conducts best", "lowest_plasmon_eV": 20.56, "interband_onset_eV": null, "reflectance_percent": {"450 nm": 48, "550 nm": 53, "633 nm": 51, "650 nm": 50}, "permittivity_at_633_nm": {"ε1": 7.2, "ε2": 22}, "interband_ε2": {"0.5 eV": 18, "0.75 eV": 17, "1 eV": 13, "1.25 eV": 14, "1.5 eV": 17, "2 eV": 22, "3 eV": 13, "5 eV": 15}, "colour_CIELAB": {"L*": 77, "a*": -2, "b*": 4, "C*": 5}, "sunlight_absorbed_by_an_opaque_piece_percent": 46, "daylight_through_a_10_nm_film_percent": 21, "width_of_hyperbolic_range_eV": 0.0, "absorption_of_a_small_sphere_in_water_um2_per_um3": {"400 to 700 nm": 14, "700 to 1350 nm": 7.0}, "mean_interband_ε2_from_800_to_2500_nm": 15}, "ground_state": {"method": "r²SCAN", "program": "dft", "energy_above_hull_meV_per_atom": 23, "magnetic_order": "none"}, "notes_on_the_results": {"notes": ["The free electrons' plasma energy is 5.37 eV (5.7 at 3° from a, 5.5 along b and 4.9 nearly perpendicular to the ab plane). The plasmon is given for light polarised in the direction in which the crystal conducts best. That polarisation's ε₁ first rises through zero at 1.25 eV, but with an ε₂ of 12 that is too damped to count as a plasmon. The lowest zero that is sharp, or has little loss, is the plasmon at 20.56 eV.", "Up to 8 eV, the mean ε₂ of the transitions between bands has local peaks of 22 at 2.1 eV and 16 at 4.8 eV. For light polarised in the direction in which the crystal conducts best, the ε₂ of the transitions between bands is already over 1 at 0.3 eV, the lowest energy that is looked at, so no onset is given. A clear window, in which it stays under 1 just above the plasmon, is looked for only where the plasmon lies under 5 eV.", "At 633 nm, depending on the polarisation, the reflectance runs from 47 to 54%, a contrast of 7 points.", "Between 0.5 and 5 eV, a small sphere of it in water absorbs with its most prominent peak at 1.17 eV, where its cross-section for each volume is 8.5 μm² per μm³ and ε is −3.0 + 11i for the polarisation that absorbs most. By 5 eV that cross-section has risen further, to 34. The sphere's plasmon needs ε₁ near −3.5 and a small ε₂.", "From 2.37 eV to 2.89 eV, ε₁ is negative for one polarisation and positive for another, and that is the widest of several such stretches. But to count as hyperbolic it has to be larger in size than ε₂ in both, and no such range is 0.05 eV wide. Within that stretch it comes nearest at 2.56 eV, where ε is −0.90 + 18i along b and 1.8 + 16i at 16° from a."]}, "run_times": {"this_property": ["r²SCAN single point with independent-particle optics (8 atoms, 600 k-points, 52 empty bands): 50 min on 4 vCPUs (AMD EPYC)."]}}